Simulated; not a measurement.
{"formula": "Sn4SiTe6", "space_group": "Cc", "property": "orbital make-up of the electronic states", "method": {"name": "r²SCAN+rVV10, with Löwdin's projections of the states", "program": "our DFT code", "known_error": "In our tests on 61 crystals, our DFT code and VASP agreed within 0.05 eV on a centre and 1 point on a share nine times in ten, but another choice of orbitals often changes a share by 10 to 60% of itself, and typically moves a centre by 0.1 eV, or by 0.3 for an early metal's d and 0.7 for a metal's p."}, "notes": ["Our DFT code projects the states on free atoms' orbitals, made orthogonal by Löwdin's method, and our own script averages over energy, so counts and shares are approximate.", "A shell's centre is the mean energy of the middle 80% of its filled states, over all its element's atoms, and its marks are the means around their 10% and 90% points. Its count includes its share of the bonds, so a formally empty shell has one too.", "Energies are from the valence-band top, and states are counted down to −17 eV. A shell may have gaps between its marks, so its centre is a mean and needn't be a level. Weight in a distant band can pull a mark far out, and the centre too.", "The shares of the highest filled and the lowest empty state are means over any states that are degenerate with them. Those within 0.3 eV can differ, since a flatter band nearby can outweigh that state.", "The rest of the states lies in shells that aren't named, such as most elements' outer s, or in no orbital, as between the atoms.", "These states are calculated without spin–orbit coupling, which would split Sn 5p and Te 5p.", "The remaining notes are on the crystal's structure and ground state.", "Without spin–orbit coupling, a narrow gap in r²SCAN+rVV10 of a compound of Sb, Te, Hg or Tl can be too wide as well as too narrow.", "With spin–orbit coupling a gap in r²SCAN+rVV10 is usually too narrow, so it needn't be nearer the real one than the gap without."], "caution": "The crystal's structure or ground state is in some doubt; see the notes after the results.", "structure": {"cell": {"a": 18.195, "b": 7.406, "c": 13.679, "beta": 120.86}, "sites": [["Sn", "4a", 0, 0.1056, 0], ["Sn", "4a", 0.0014, 0.3537, 0.2703], ["Sn", "4a", 0.179, 0.1315, 0.7968], ["Sn", "4a", 0.322, 0.287, 0.2002], ["Si", "4a", 0.2514, 0.2435, 0.5826], ["Te", "4a", 0.0212, 0.2454, 0.8137], ["Te", "4a", 0.0916, 0.2422, 0.5199], ["Te", "4a", 0.1445, 0.2491, 0.2073], ["Te", "4a", 0.2779, 0.5111, 0.4974], ["Te", "4a", 0.3149, 0.0116, 0.0304], ["Te", "4a", 0.343, 0.2648, 0.7957]], "relaxed_in": "r²SCAN+rVV10", "starting_structure": "a calculated one from the Alexandria database"}, "values": {"filled_shells": {"Sn 5s": {"electrons_per_atom": 1.9, "centre_eV": -6.28, "lower_mark_eV": -9.3, "upper_mark_eV": -1.2}, "Sn 5p": {"electrons_per_atom": 2.0, "centre_eV": null, "lower_mark_eV": null, "upper_mark_eV": -1.2}, "Si 3p": {"electrons_per_atom": 2.5, "centre_eV": null, "lower_mark_eV": null, "upper_mark_eV": -2.4}, "Te 5s": {"electrons_per_atom": 1.8, "centre_eV": -11.25, "lower_mark_eV": -12.6, "upper_mark_eV": -6.4}, "Te 5p": {"electrons_per_atom": 4.3, "centre_eV": -2.77, "lower_mark_eV": -6.2, "upper_mark_eV": -0.9}}, "shares_within_0.3_eV_of_the_valence_band_top_percent": {"Te 5p": 63, "Sn 5s": 20, "Sn 5p": 13, "Te 5s": 1, "Si 3p": 1, "the rest": 2}, "shares_within_0.3_eV_of_the_conduction_band_bottom_percent": {"Sn 5p": 50, "Te 5p": 25, "Te 5s": 6, "Si 3p": 4, "Sn 5s": 2, "the rest": 13}, "shares_of_the_highest_filled_state_percent": {"Te 5p": 65, "Sn 5s": 23, "Sn 5p": 8, "Si 3p": 1, "Te 5s": 1, "the rest": 3}, "shares_of_the_lowest_empty_state_percent": {"Sn 5p": 66, "Te 5p": 18, "Te 5s": 4, "Sn 5s": 3, "Si 3p": 1, "the rest": 8}}, "ground_state": {"method": "r²SCAN+rVV10", "program": "our DFT code", "energy_above_hull_meV_per_atom": 125, "magnetic_order": "none"}, "notes_on_the_results": {"notes": ["Part of Sn 5p lies far down, among the s bands, which pull its lower mark down to −9.9 eV, and can pull its centre too, which comes out at −3.39 eV, so neither is given as a value.", "Part of Si 3p lies far down, among the s bands, which pull its lower mark down to −11.7 eV, and can pull its centre too, which comes out at −5.51 eV, so neither is given as a value.", "The remaining notes are on the crystal's structure and ground state.", "The crystal's relaxation moved far from the starting structure.", "The ground state's band edges weren't searched for again with spin–orbit coupling, so its gap with that may be too wide."]}, "run_times": {"this_property": ["Our DFT code, r²SCAN+rVV10 single point with density of states (22 atoms, 5×5×5 k-mesh, 9×9×9 k-mesh for the density of states): 23 min on 16 vCPUs (Intel Xeon)."]}}